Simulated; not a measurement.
{"formula": "BiRuSe", "space_group": "P2_1/c", "property": "point defect", "of": {"defect": "Cl on Se's site"}, "method": {"name": "HSE06 supercell at one k-point, with the atoms held where r²SCAN left them after a search in PBEsol, and corrected for its size", "program": "VASP 6.6.1, with our DFT code for the band gap and the permittivities, and pydefect 0.10.1 for the correction"}, "notes": ["Charges from +1 to −1 were calculated, in a supercell of 48 atoms whose images lie 9.7 Å apart. There, at one mean-value k-point, away from Γ, VASP relaxed ten defect structures with PBEsol, and then, with r²SCAN, the best at each charge that the defect held. A relaxation stops, often at its first step in the second functional, once it is predicted to gain under 4 meV more in the first or 8 meV in the second, and that gain is counted. One that runs out of steps may have up to 50 meV left. The size correction (after Kumagai and Oba) uses a static permittivity of 35 to 39 by axis.", "Only the nearest neighbours are listed, so longer bonds may be left out.", "The remaining notes are on the crystal's structure and ground state.", "Without spin–orbit coupling, the gap in r²SCAN of a compound of Pb, Bi or Po can be far wider than the real one, as it is in PbTe and Bi₂Te₃."], "caution": "Some of these results are doubtful; see the notes after them.", "structure": {"cell": {"a": 6.55, "b": 6.444, "c": 6.568, "beta": 113.34}, "sites": [["Bi", "4e", 0.145, 0.1375, 0.3749], ["Ru", "4e", 0.2966, 0.5123, 0.3024], ["Se", "4e", 0.3524, 0.6356, 0.6761]], "relaxed_in": "r²SCAN", "starting_structure": "a calculated one, made by putting other elements into a structure from the Materials Project or the Crystallography Open Database and relaxing it with the learned potential PET-OMat"}, "values": {"host_band_gap_eV": 0.94, "stable_charges": [1, 0], "further_charges_may_be_stable": true, "transition_levels": [{"charges": "+1/0", "above_valence_band_eV": 0.82, "below_conduction_band_eV": 0.13}]}, "ground_state": {"method": "r²SCAN", "program": "our DFT code", "energy_above_hull_meV_per_atom": 0, "magnetic_order": "none"}, "notes_on_the_results": {"notes": ["VASP then ran HSE06 on two of the defect's structures and on the perfect cell, with the atoms held. Those are the states that were stable in r²SCAN or might become so, and the hybrid hasn't tested any other charge. The valence-band top is the perfect cell's highest level, moved by r²SCAN's step from its k-point to the true top, and the gap of 0.9 eV is HSE06's by our DFT code. These values leave out spin–orbit coupling, which narrows the ground state's gap by 0.05 eV.", "As the Fermi level rises through the gap, the defect's charge goes from +1 to 0. (+1/0) lies 0.82 eV above the valence-band top and 0.13 eV below the conduction-band bottom. No negative state was found to be stable in the gap.", "Counting from the valence-band top, the study from r²SCAN's energies, in the same gap, has (+1/0) shallow, under 0.01 eV from the conduction-band bottom by a hydrogen-like model.", "At a charge of +1, it has 3 Ru at 2.39 to 2.52 Å and 1 Bi at 2.99 Å, where Se had 3 Ru at 2.44 to 2.49 Å and 1 Bi at 2.84 Å. At a charge of 0, with one unpaired electron and 62% of the atoms' spin on two Ru, it has 3 Ru at 2.40 to 2.52 Å and 1 Bi at 2.99 Å, where Se had 3 Ru at 2.44 to 2.49 Å and 1 Bi at 2.84 Å.", "At a charge of 0, HSE06 leaves a force of 1.4 eV/Å, net of any in the perfect cell, on an atom, so that state might gain up to some tenths of an eV by relaxing.", "At a charge of −1 the extra electrons spread widely from each of the search's usual starting structures that settled in PBEsol, whose conduction band lies too low. So four distorted starting structures were relaxed again at a k-point where that band lies 0.40 eV higher. None gave a settled structure with those electrons localised in the gap. A DX centre isn't ruled out."], "on_the_method": {"known_error": "Twenty donors' levels were 0.13 eV from measured ones on average, but the eight deeper than 0.1 eV were 0.3 off and the worst 1.2."}}, "run_times": {"this_property": ["Our DFT code, r²SCAN single point (12 atoms, 40 k-points): 11 s on 4 vCPUs (AMD EPYC).", "Our DFT code, HSE06 single point with band energies (12 atoms, 64 k-points, bands at 6 k-points): 3.3 min on 16 vCPUs (AMD EPYC).", "Our DFT code, HSE06 single point (12 atoms, 64 k-points): 2.4 min on 16 vCPUs (AMD EPYC).", "Our DFT code, r²SCAN single point with band energies (12 atoms, 80 k-points, bands at 4 k-points): 16 s on 4 vCPUs (AMD EPYC).", "Our DFT code, r²SCAN DFPT Γ-point phonons, permittivity and Born charges with their ground state (12 atoms, 150 k-points, further k-points of its own for the field's response): 4.4 min on 16 vCPUs (AMD EPYC).", "pydefect, finite-size charge corrections, 10 runs: 2 s each on 4 vCPUs (AMD EPYC), summing to 20 s.", "Its runs, timed or not, include those on the perfect crystal, and the semilocal search for the defect's structures."]}}